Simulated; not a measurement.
{"step": "a step that breaks O93–H246 and forms O126–H246, which the search gave in place of O–H → H on another O, sought towards the channel's middle, in a cell of charge +1", "site": "one of the stack's own O atoms", "place": "5.6 Å into the amorphous SiO₂ from interface 2, amorphous InGaZnO₄ over amorphous SiO₂", "stack": "amorphous SiO₂ on amorphous InGaZnO₄", "model": "The clean cell has 245 atoms and is 11.0 × 11.0 Å in the plane. It repeats 14 Å of amorphous InGaZnO₄ and 12 Å of amorphous SiO₂, with no vacuum. The periodic stack has 14 Å of amorphous InGaZnO₄ and 12 Å of amorphous SiO₂, with two abrupt interfaces and no hydrogen. Both glasses were melted and quenched together, with walls to keep their cations from mixing, on the learned potential NEP89, and then annealed on the learned potential PET-MAD, while a restraint kept the layers from polarising along the normal. This one was chosen from 8 that r²SCAN relaxed, by their energies, gaps, built-in fields and odd coordinations. r²SCAN aged it by keeping whichever of 644 local disturbances lowered it, and relaxed its atoms and its period at a fixed area. The disorder of so small a cell leaves a built-in field of about 0.6 V/nm in the amorphous SiO₂, in r²SCAN. It is one model of many possible local structures.", "method": "Plane-wave PAW DFT in our DFT code, with waves that fade out about a cutoff of 510 eV and end at 561, the one k-point (¼, ¼, ¼) and 0.01 eV of Gaussian smearing. A model of springs sketched routes for this step, with its possible partners and the sides from which they meet. PET-MAD and another learned potential followed those, and proposed 4 routes. The meta-GGA r²SCAN took a single point at each one's top, and relaxed the ends of each, with all atoms free in a fixed lattice. It ran a climbing-image nudged elastic band of five inner images on 1 of them. The screened hybrid HSE06 then relaxed that route's ends and band again. The values in the double range-separated hybrid HISS are single points on HSE06's structures. A charge's periodic images are removed by this study's own solution of Komsa and Pasquarello's model for layered dielectrics. A band edge is the bulk's in the same functional, lined up by the potential in its layer. Every functional's start, top and end were solved with a search for lower electronic states. This is one step at one site of one model, and another mechanism can be lower. The energies have no vibrations, tunnelling or temperature.", "known_errors": "Against 10 measured activation energies of H₂'s reaction with dangling bonds and of the H's loss, with zero-point terms, HSE06 was 0.35 eV off on average (16% of their size). That missed our marks, but beat predicting no change between like cases. The others' mean misses were: HISS 0.36 eV (17%), r²SCAN 0.39 eV (18%). At the Si and Ge of a channel, its barriers counted from H₂ in the gas were on average 0.33 eV too low (21%), and its energies to free an H atom 0.48 eV too high (18%). Some of the measured barriers count from H₂ dissolved in the oxide, which could move that first error by 0.1 eV (6%) either way. Those are all in Si, SiGe, SiC or SiO₂, and no other material's, passivant's or step's energy was checked. In 162 cases drawn at random, a wider search from another seed found a top over 0.1 eV lower in r²SCAN for 11, by up to 1.05 eV (65% of its barrier). In 124 cases, VASP's r²SCAN barrier on the same structures differed by 0.01 eV on average (0.9%).", "notes": ["The path was begun for the named step, so a more direct one between these ends can be much lower.", "In HSE06 and r²SCAN the step between the relaxed ends differs from its name, as O93–H246 also breaks and O96–H246 is parted at both ends.", "In r²SCAN the end lies under 0.03 eV below the top, and so is hardly a minimum."], "conventions": "The reaction energy is the end's less the start's. Each is this route's own local minimum, with the reactants or the products side by side, and their lowest form can lie well under it. Atoms keep their numbers in the clean stack, but for added ones and the site's own H, which follow those, and z runs across the layers. Each near atom is given in one periodic image, so a bond may cross the cell's edge. An IAO charge is an atom's charge in our DFT code's intrinsic atomic orbitals. This thin cell's gap is wider than the bulk's, so it can hold a carrier on atoms that it would leave in a thick layer.", "bonds_in_HSE06": {"broken": ["O93–H246"], "formed": ["O126–H246"]}, "barrier_eV": {"HSE06": 0.51, "HISS": 0.5, "r²SCAN": 0.47}, "reverse_barrier_eV": {"HSE06": 0.03, "HISS": 0.05, "r²SCAN": 0.03}, "reaction_energy_eV": {"HSE06": 0.47, "HISS": 0.45, "r²SCAN": 0.44}, "agreement_of_the_functionals": {"spread_of_the_barrier": "0.04 eV, or 8% of HSE06's barrier", "all_give_the_reaction_energy_one_sign": true}, "paths": {"HSE06": {"distance_along_it_angstrom": [0.0, 0.48, 0.93, 1.43, 1.94, 2.41, 2.86], "uncorrected_energy_eV": [0.0, 0.03, 0.12, 0.29, 0.38, 0.51, 0.47], "lengths_angstrom": {"O93–H246": [1.03, 1.02, 1.0, 0.99, 1.01, 1.24, 1.53], "O96–H246": [1.48, 1.52, 1.62, 1.9, 2.21, 2.4, 2.42], "O126–H246": [2.53, 2.45, 2.25, 1.91, 1.61, 1.18, 1.03]}}, "r²SCAN": {"distance_along_it_angstrom": [0.0, 0.45, 0.99, 1.42, 1.98, 2.43, 2.84], "uncorrected_energy_eV": [0.0, 0.02, 0.13, 0.27, 0.36, 0.47, 0.44], "lengths_angstrom": {"O93–H246": [1.03, 1.03, 1.0, 0.99, 1.01, 1.25, 1.52], "O96–H246": [1.49, 1.51, 1.65, 1.89, 2.23, 2.4, 2.42], "O126–H246": [2.53, 2.46, 2.23, 1.93, 1.6, 1.18, 1.04]}}}, "hydrogen's_vibrations_in_r²SCAN": {"moving_atoms_with_all_others_held": ["H246"], "harmonic_modes_per_cm": {"start": [898, 1331, 2452], "top": [429, 1086, 1611], "end": [843, 1370, 2372]}, "note": "The top's unstable mode needs atoms that are held here, so it isn't among these, and the top's zero-point term keeps a mode too many.", "zero_point_energy_to_add_eV": {"barrier": {"H": -0.096, "D": -0.068}, "reverse_barrier": {"H": -0.091, "D": -0.064}, "reaction_energy": {"H": -0.006, "D": -0.004}}}, "rates": {"about": "Estimates as (kT/h) exp(−barrier/kT), with any zero-point term above, and with no entropy or tunnelling. They are for atoms that already lie as at that end, so the supply of a reactant isn't in them. A barrier under 0.15 eV has none, nor has a path with no top between its ends, or an end that is held or that lies over a dip. The isotope ratio is from the harmonic partition functions of the modes above. An error of 0.1 eV is a factor of 18 at 125 °C, and of 6 at 400 °C.", "forward at 125 °C": {"log10_per_second": {"HSE06": 7.7, "HISS": 7.8, "r²SCAN": 8.2}, "spread_in_decades": 0.5, "rate_over_that_with_D_for_every_moving_H": 2.0}, "forward at 400 °C": {"log10_per_second": {"HSE06": 10.0, "HISS": 10.1, "r²SCAN": 10.3}, "spread_in_decades": 0.3, "rate_over_that_with_D_for_every_moving_H": 1.4}}, "electrons_in_HSE06": {"gap of amorphous InGaZnO₄, eV": 2.62, "start": {"iao_charges": {"H246": 0.41, "O96": -0.9, "O126": -0.93}}, "top": {"iao_charges": {"H246": 0.39, "O96": -0.94, "O126": -0.82}}, "end": {"iao_charges": {"H246": 0.41, "O96": -0.93, "O126": -0.77}}}, "ends_in_HSE06": {"start": [{"atom": "H246", "bonds_angstrom": {"O93": 1.028}}, {"atom": "O96", "bonds_angstrom": {"Si173": 1.633, "Si146": 1.655}, "bond_angles_degrees": [131.0]}, {"atom": "O126", "bonds_angstrom": {"Si173": 1.604, "Si160": 1.613}, "bond_angles_degrees": [144.9]}], "end": [{"atom": "H246", "bonds_angstrom": {"O126": 1.027}}, {"atom": "O96", "bonds_angstrom": {"Si173": 1.575, "Si146": 1.62}, "bond_angles_degrees": [137.5]}, {"atom": "O126", "bonds_angstrom": {"H246": 1.027, "Si160": 1.722, "Si173": 1.724}, "bond_angles_degrees": [106.1, 122.4, 130.3]}]}, "near_atoms_in_HSE06_angstrom": {"start": {"H246": [-0.67, -0.86, -0.63], "O126": [1.38, 0.54, -0.15], "O93": [-1.4, -0.84, 0.1], "Si154": [-0.97, -0.77, 1.78], "Si173": [1.26, 0.36, -1.74], "O96": [-0.02, -0.64, -1.94], "Si160": [2.38, 0.86, 1.07], "Si166": [-2.85, -0.28, -0.63], "O71": [-0.67, 0.72, 2.3], "O99": [0.2, -1.84, 1.9], "O217": [2.41, -0.52, 1.92], "O236": [-2.5, -0.21, -2.2], "O77": [0.9, 1.77, -2.36], "O82": [-3.0, 1.15, 0.09], "O124": [1.82, 2.14, 1.9], "Si146": [-1.21, -0.67, -3.09], "O84": [2.49, -0.41, -2.38], "O120": [3.83, 1.35, 0.49], "O186": [-4.03, -1.27, -0.29], "O193": [-1.36, -2.18, -3.54], "O197": [-0.86, 0.31, -4.29], "Si168": [-0.58, -3.58, -3.81]}, "top, those over 0.1 Å from the start": {"H246": [0.0, 0.0, 0.0], "O126": [1.07, 0.46, -0.18], "O93": [-1.09, -0.55, 0.25], "Si154": [-0.93, -0.77, 1.92], "Si173": [1.35, 0.26, -1.84], "O96": [0.2, -0.73, -2.27], "Si160": [2.22, 0.87, 1.0], "Si166": [-2.56, -0.27, -0.53], "O71": [-0.6, 0.69, 2.52], "O99": [0.19, -1.9, 2.08], "O217": [2.33, -0.5, 1.86], "O236": [-2.29, -0.14, -2.11], "O77": [1.2, 1.74, -2.39], "O124": [1.71, 2.18, 1.78], "O84": [2.71, -0.5, -2.07], "O120": [3.56, 1.29, 0.22], "O186": [-3.58, -1.44, -0.17], "O197": [-0.95, 0.27, -4.4]}, "end, those over 0.1 Å from the start": {"H246": [0.2, 0.1, 0.01], "O126": [1.13, 0.48, -0.2], "O93": [-1.15, -0.6, 0.23], "Si173": [1.34, 0.3, -1.9], "O96": [0.18, -0.7, -2.27], "Si160": [2.28, 0.86, 1.03], "Si166": [-2.58, -0.28, -0.53], "O71": [-0.61, 0.68, 2.47], "O99": [0.18, -1.91, 2.05], "O217": [2.33, -0.52, 1.84], "O236": [-2.32, -0.14, -2.12], "O77": [1.14, 1.79, -2.39], "O124": [1.74, 2.17, 1.79], "O84": [2.7, -0.43, -2.17], "O120": [3.6, 1.29, 0.22], "O186": [-3.66, -1.4, -0.2], "O197": [-0.96, 0.31, -4.39]}}, "other_routes_in_r²SCAN": ["Its start relaxed to the end's bonds, or most of the way.", "Its start relaxed to the end's bonds, or most of the way."], "in_a_second_code_eV": {"about": "r²SCAN single points on the same structures, over the start and uncorrected.", "VASP 6.6.1": {"top": 0.48, "end": 0.46}, "our DFT code": {"top": 0.47, "end": 0.44}}, "run_times": ["r²SCAN relaxation in our DFT code (245 atoms): 102 s on 16 vCPUs (AMD EPYC).", "r²SCAN single point with a search for lower states in our DFT code, 4 runs (245 to 246 atoms): 121 to 230 s each on 16 vCPUs (AMD EPYC).", "searches for saddles and their ends with a learned potential, and not DFT (246 atoms): 19 s on one shared H100.", "r²SCAN single point in our DFT code, 4 runs (246 atoms): 33 to 48 s each on 16 vCPUs (AMD EPYC).", "r²SCAN relaxation of a reaction's end in our DFT code, 8 runs (246 atoms): 80 to 126 s each on 16 vCPUs (AMD EPYC).", "search of the reaction's routes with the learned potential PET-MAD (246 atoms): 735 s on 16 vCPUs (AMD EPYC).", "r²SCAN elastic band in our DFT code (246 atoms): 674 s on 16 vCPUs (AMD EPYC).", "HSE06 relaxation in our DFT code (245 atoms): 22 s on one H200.", "HSE06 single point with a search for lower states in our DFT code, 2 runs (245 to 246 atoms): 38 to 39 s each on one H200.", "HSE06 relaxation of a reaction's end in our DFT code, 2 runs (246 atoms): 16 to 22 s each on one H200.", "HSE06 elastic band in our DFT code (246 atoms): 79 s on one H200.", "HSE06 single point with a search for lower states in our DFT code, 2 runs (246 atoms): 38 to 39 s each on one H100.", "HISS single point with a search for lower states in our DFT code, 3 runs (245 to 246 atoms): 52 to 61 s each on one H200.", "HISS single point with a search for lower states in our DFT code (246 atoms): 60 s on one H100.", "r²SCAN displacements of hydrogen in our DFT code, 3 runs (246 atoms): 142 to 190 s each on 16 vCPUs (AMD EPYC)."]}